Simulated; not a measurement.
{"formula": "GdAl3(BO3)4", "space_group": "R32", "property": "electric field gradients and quadrupole couplings", "method": {"name": "r²SCAN", "program": "dft", "known_error": "In our tests on 74 crystals, none a known magnet or with a U, 83 quadrupole couplings lay typically 10% from the measured ones, but small ones can be far off, and in four salts with nearly degenerate d orbitals Fe's Mössbauer splittings were mostly 1.6 to 3 times too large."}, "notes": ["The gradients are for atoms at rest. Vzz is the tensor's principal value of largest size. A coupling is the size of eQVzz/h, for the isotope's tabulated quadrupole moment Q (Stone, IAEA, INDC(NDS)-0833, 2021). A site's number counts its element's sites in the structure's order.", "Spin–orbit coupling is left out, which can move the gradients at and beside Gd. In our tests it moved some heavy elements' by next to nothing, and Bi's in Bi₂Se₃ by over half.", "The gradient at Gd is less sure than the known error says: in our tests on three metals, Gd's was 0.4 to 1.6 times the measured one.", "The gradients are those of the magnetic state, whose order, uneven filling of the orbitals or slight distortion can give a site a gradient or an asymmetry that the structure's symmetry forbids. Where it makes a site's atoms differ, the largest is given. An NQR line leaves out the hyperfine field of that order, which would split it.", "The remaining notes are on the crystal's structure and ground state.", "The gap in r²SCAN is typically 20 to 30% too narrow, by our tests.", "r²SCAN can choose the wrong magnetic order, or give one to a crystal that really has none."], "caution": "Some of these results are doubtful; see the notes after them.", "values": {"sites": {"Gd": {"Vzz_1e21_V_per_m2": -9.78, "asymmetry": 0.0, "isotope": "155Gd", "quadrupole_coupling_size_MHz": 300, "highest_NQR_line_MHz": 150}, "Al": {"Vzz_1e21_V_per_m2": -0.32, "asymmetry": 0.93, "Vzz_axis": "at 46° to its shortest bond (to O)", "isotope": "27Al", "quadrupole_coupling_size_MHz": 1.12, "highest_NQR_line_MHz": 0.299}, "B1": {"Vzz_1e21_V_per_m2": 2.97, "asymmetry": 0.0, "isotope": "11B", "quadrupole_coupling_size_MHz": 2.92, "highest_NQR_line_MHz": 1.46}, "B2": {"Vzz_1e21_V_per_m2": 2.82, "asymmetry": 0.08, "isotope": "11B", "quadrupole_coupling_size_MHz": 2.77, "highest_NQR_line_MHz": 1.38}, "O1": {"Vzz_1e21_V_per_m2": -6.11, "asymmetry": 0.91, "isotope": "17O", "quadrupole_coupling_size_MHz": 3.78, "highest_NQR_line_MHz": 1.02}, "O2": {"Vzz_1e21_V_per_m2": -8.51, "asymmetry": 0.65, "isotope": "17O", "quadrupole_coupling_size_MHz": 5.27, "highest_NQR_line_MHz": 1.48}, "O3": {"Vzz_1e21_V_per_m2": -6.43, "asymmetry": 0.94, "isotope": "17O", "quadrupole_coupling_size_MHz": 3.98, "highest_NQR_line_MHz": 1.06}}}, "structure": {"cell": {"a": 9.307, "c": 7.253}, "sites": [["Gd", "3a", 0, 0, 0], ["Al", "9d", 0.556, 0, 0], ["B", "3b", 0, 0, 0.5], ["B", "9e", 0.4424, 0, 0.5], ["O", "9e", 0.5908, 0, 0.5], ["O", "9e", 0.8513, 0, 0.5], ["O", "18f", 0.0335, 0.2185, 0.1898]], "relaxed_in": "r²SCAN", "starting_structure": "a measured one from the Crystallography Open Database"}, "ground_state": {"method": "r²SCAN", "program": "dft", "energy_above_hull_meV_per_atom": 0, "magnetic_order": "ferromagnetic", "kind_of_order_is_decided_in_this_method": false}, "notes_on_the_results": {"notes": ["By Löwdin's projections, Al's p orbital along the axis of Vzz holds 0.42 electrons, and the two across it 0.39 each on average. These counts move charge from anions to cations, so they compare only between sites with like neighbours, and to about 0.03 electron. In our tests an imbalance of under 0.2 electron followed the gradient poorly.", "Where the asymmetry is near 1, Vzz's sign and axis say little.", "The remaining notes are on the crystal's structure and ground state.", "The magnetic order is undecided, since the lowest states are too close to rank with confidence."]}, "run_times": {"this_property": ["r²SCAN single point with electric field gradients (20 atoms, 256 k-points, spin-polarised): 37 s on 16 vCPUs (AMD EPYC).", "r²SCAN single point (20 atoms, 256 k-points, spin-polarised): 29 s on 16 vCPUs (AMD EPYC).", "Together these used 18 vCPU-minutes."]}}